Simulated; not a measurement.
{"formula": "La2O3", "space_group": "P-3m1", "property": "phonon spectrum", "method": {"name": "harmonic phonons by finite displacements in r²SCAN", "program": "The DFT code for the forces and phonopy 4.13 for the interpolation, with our own scripts for the force constants and sums", "known_error": "In our tests of r²SCAN on insulators without moments, the highest optical frequency at Γ, without any longitudinal shift, was typically 1.3% from the measured one (91 crystals) and the entropy at 298 K 1.2% (62), with nine in ten within about 6 and 4%, but one soft polar mode was 30% too low."}, "notes": ["The force constants are from frozen waves at 14 distinct wavevectors, on a superlattice that is at least 18 Å across.", "The LO–TO splitting is from Born charges and ε∞ found by perturbation theory with r²SCAN.", "The optical frequencies at Γ are without the shift of the longitudinal modes.", "The sums over the modes are given whether or not the crystal survives to each temperature, and leave out anharmonicity and thermal expansion.", "An instability between the calculated wavevectors could be missed, as could a weak one to a uniform strain.", "The Debye temperature is that of a Debye spectrum with the same mean frequency, and can lie far from the usual one, which rests on the sound waves.", "The dispersion's lines are in the reciprocal axes of the conventional cell, and run from Γ up to the wave that doubles the primitive cell. A point with * is interpolated, which is least sure for the lowest branches, and can make a real mode imaginary. At ζ = 0 the longitudinal modes have their shift for that direction.", "The remaining notes are on the crystal's structure and ground state.", "The gap in r²SCAN is typically 20 to 30% too narrow, by our tests."], "structure": {"cell": {"a": 3.935, "c": 6.126}, "sites": [["La", "2d", "1/3", "2/3", 0.2461], ["O", "1a", 0, 0, 0], ["O", "2d", "1/3", "2/3", 0.6461]], "relaxed_in": "r²SCAN", "starting_structure": "a calculated one from the Materials Project"}, "values": {"has_imaginary_modes": false, "highest_frequency_cm-1": 558, "optical_frequencies_at_gamma_cm-1": [102, 102, 186, 186, 189, 190, 358, 358, 391, 391, 392, 441], "highest_longitudinal_frequency_at_gamma_cm-1": 558, "frequencies_at_zone_boundary_cm-1": {"A": [62, 62, 89, 89, 99, 147, 188, 188, 346, 346, 389, 399, 399, 412, 513], "L": [74, 78, 109, 116, 132, 216, 220, 233, 240, 313, 313, 341, 394, 479, 532], "M": [77, 110, 114, 118, 158, 181, 213, 221, 282, 283, 313, 352, 394, 504, 509]}, "dispersion_cm-1": {"(ζ, 0, 0)": {"ζ = 0": [0, 0, 0, 102, 102, 186, 189, 190, 286, 358, 391, 391, 392, 441, 558], "ζ = 1/8*": [31, 35, 68, 104, 111, 185, 190, 203, 276, 349, 354, 388, 390, 469, 552], "ζ = 1/4*": [55, 68, 108, 111, 148, 177, 202, 226, 253, 303, 340, 375, 392, 488, 540], "ζ = 3/8*": [71, 94, 116, 119, 162, 196, 200, 215, 270, 287, 322, 359, 393, 495, 524], "ζ = 1/2": [77, 110, 114, 118, 158, 181, 213, 221, 282, 283, 313, 352, 394, 504, 509]}, "(ζ, ζ, 0)": {"ζ = 0": [0, 0, 0, 102, 102, 186, 189, 190, 286, 358, 391, 391, 392, 441, 558], "ζ = 1/6": [52, 80, 109, 136, 147, 174, 208, 239, 241, 292, 336, 369, 395, 490, 536], "ζ = 1/4*": [68, 99, 116, 155, 158, 187, 212, 215, 259, 293, 321, 346, 404, 493, 516], "ζ = 1/3": [72, 110, 110, 160, 160, 186, 213, 213, 261, 315, 321, 321, 414, 498, 498], "ζ = 1/2": [77, 110, 114, 118, 158, 181, 213, 221, 282, 283, 313, 352, 394, 504, 509]}, "(0, 0, ζ)": {"ζ = 0": [0, 0, 0, 102, 102, 186, 186, 189, 358, 358, 391, 391, 392, 404, 512], "ζ = 1/8*": [20, 20, 31, 100, 100, 184, 187, 187, 351, 351, 391, 397, 397, 407, 511], "ζ = 1/4*": [40, 40, 60, 96, 96, 172, 189, 189, 344, 344, 391, 401, 401, 410, 511], "ζ = 3/8*": [55, 55, 86, 91, 91, 157, 189, 189, 344, 344, 390, 400, 400, 411, 512], "ζ = 1/2": [62, 62, 89, 89, 99, 147, 188, 188, 346, 346, 389, 399, 399, 412, 513]}}, "density_of_states": {"bin_width_cm-1": 40, "percent_of_modes": [1, 8, 15, 8, 10, 13, 5, 8, 9, 8, 2, 1, 8, 5]}, "mean_frequency_cm-1": 253, "mean_frequency_by_element_cm-1": {"La": 138, "O": 329}, "debye_temperature_of_the_mean_frequency_K": 485, "widest_gap_cm-1": 0, "zero_point_energy_meV_per_atom": 47.0, "vibrational_free_energy_meV_per_atom": {"50 K": 47, "100 K": 44, "200 K": 30, "298 K": 7, "600 K": -103, "1000 K": -306}, "vibrational_entropy_J_per_K_mol_atoms": {"50 K": 2.4, "100 K": 7.8, "200 K": 18.3, "298 K": 26.4, "600 K": 42.4, "1000 K": 54.9}, "isochoric_heat_capacity_J_per_K_mol_atoms": {"50 K": 4.9, "100 K": 11.3, "200 K": 18.6, "298 K": 21.5, "600 K": 24.0, "1000 K": 24.6}, "isochoric_specific_heat_at_298_K_J_per_g_K": 0.331, "mean_on_site_force_constant_N_per_m": {"La": 202, "O": 116}, "rms_displacement_along_one_axis_at_298_K_Å": {"La": 0.076, "O": 0.1}, "rms_displacement_along_one_axis_at_0_K_Å": {"La": 0.033, "O": 0.063}, "rms_displacement_by_axis_at_298_K_Å": {"La": {"c": 0.075, "perpendicular to c": 0.077}, "O": {"c": 0.104, "perpendicular to c": 0.099}}}, "measured": ["The measured heat capacity is 21.76 J/(K·mol of atoms), at 298 K (quoted by the CRC Handbook of Chemistry and Physics, 2000).", "The measured standard entropy is 25.46 J/(K·mol of atoms), at 298 K, by adiabatic calorimetry (quoted by Zhang, thesis, 2016).", "A measured heat capacity is at constant pressure, and so tends to lie above one at constant volume. It also includes any share of the spins and of the conduction electrons.", "A measured entropy includes any share of the spins and of the conduction electrons, and what expansion adds, which a value at a fixed volume leaves out.", "Measured: Debye temperature 433 K.", "Measured: heat capacity 108.8 J/(mol K) (298.15 K, evaluated compilation).", "Measured: heat capacity 108.8 J/(mol K), or 21.76 J/(K·mol of atoms) (298.15 K, evaluated compilation).", "Measured: heat capacity 21.756 J/(K·mol of atoms) (298 K).", "Measured: highest zone-centre phonon 408 cm⁻¹ (single crystal, Raman spectroscopy).", "Measured: standard entropy 127.3 J/(mol K) (hexagonal, 298.15 K).", "Measured: standard entropy 29.1 cal/(mol K).", "Measured: standard entropy 127.3 J/(mol K), or 25.46 J/(K·mol of atoms) (hexagonal, 298.15 K)."], "ground_state": {"method": "r²SCAN", "program": "dft", "energy_above_hull_meV_per_atom": 0, "magnetic_order": "none"}, "notes_on_the_results": {"notes": ["The zone's boundary is listed only where a wave doubles the cell. The softest mode there has 93% of its kinetic energy on La, and moves the atoms mostly perpendicular to c. La moves furthest.", "The spectrum has no gap wider than 6 cm⁻¹."]}, "run_times": {"this_property": ["r²SCAN single point, 36 runs: from 4 s (5 atoms, 144 k-points) to 67 s (15 atoms, 48 k-points) on 4 vCPUs, summing to 17 min.", "r²SCAN single point, 41 runs (30 atoms, 24 k-points): 12 to 55 s each on 16 vCPUs, summing to 16 min.", "r²SCAN DFPT permittivity and Born charges with their ground state (5 atoms, 144 k-points): 37 s on 4 vCPUs (Intel Xeon).", "phonopy, phonon spectrum and thermal properties from given force constants (5 atoms): 4 s on 4 vCPUs (AMD EPYC).", "phonopy, phonon density of states from given force constants (5 atoms): 3 s on 4 vCPUs (AMD EPYC).", "phonopy, phonon dispersion from given force constants (5 atoms): 2 s on 4 vCPUs (AMD EPYC).", "Together these used 5.4 vCPU-hours."]}}